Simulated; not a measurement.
{"formula": "TiFePt3", "space_group": "C2/c", "property": "relaxed structure and formation energy", "method": {"name": "r²SCAN", "program": "our DFT code", "known_error": "On magnetic metals in our tests, it missed measured formation enthalpies by 0.08 eV per atom and volumes by 2% on average. Its competing phases and elements may have used any of our builds. Put on one zero, their energies agreed within 0.13 meV per atom in nine of ten, but about one magnetic run in fifty ended in another state."}, "notes": ["A learned potential took the relaxation's first steps, and DFT finished it. No distortion of lower symmetry was looked for, except any that an order of spins or orbitals brings, so the crystal may be unstable against one.", "The values with spin–orbit coupling rest on a further run, with no atom moved and the spins started along c. All the others leave it out. In our tests on six compounds, our DFT code and VASP differed by 0.01 eV per atom on average in the coupling's effect on the formation energy.", "The hull is built from a list of measured and predicted phases of these elements, in the same method. Most of those were relaxed by a learned potential and then loosely by DFT, which in a few left the potential's cell as it was.", "In our tests the cohesive energies of 22 transition metals missed by 0.4 eV per atom on average, and a compound carries its elements' errors in proportion.", "The states at the Fermi level are averaged over about 0.1 eV.", "A label such as Pt1 counts that element's sites, in the structure's order.", "The formation energy is relative to ω-Ti (lower in r²SCAN than its usual form), ferromagnetic bcc Fe and fcc Pt.", "Our list of phases has no other structure of this formula, so none was compared.", "r²SCAN puts the magnetic metals Cr, Fe and Co too low in energy beside many of their compounds, so one that has been made can seem unstable, most of all where that element is among its competing phases. In our tests, the formation energies of CoSb, Co₂P, Zr₂Co, HfCo₂, FeGe, FeSi and Cr₃Si lay about 0.1 to 0.2 eV per atom above measured ones, but those of Pt's alloys with Cr or Fe (CrPt₃, FePt, FePt₃ and Fe₃Pt) lay about as far below.", "r²SCAN can give a metal moments that are too large, or that the real one lacks, and can choose the wrong order."], "structure": {"cell": {"a": 4.676, "b": 14.18, "c": 4.668, "beta": 107.61}, "sites": [["Ti", "4e", 0, 0.1465, 0.25], ["Fe", "4e", 0, 0.3553, 0.25], ["Pt", "4e", 0, 0.5548, 0.25], ["Pt", "4e", 0, 0.7486, 0.25], ["Pt", "4e", 0, 0.9433, 0.25]], "relaxed_in": "r²SCAN", "before_relaxation": {"source": "a calculated one from the Alexandria database", "space_group": "C2/c", "cell": {"a": 4.721, "b": 14.156, "c": 4.707, "beta": 108.13}, "sites": [["Ti", "4e", 0, 0.148, 0.25], ["Fe", "4e", 0, 0.3557, 0.25], ["Pt", "4e", 0, 0.5541, 0.25], ["Pt", "4e", 0, 0.7484, 0.25], ["Pt", "4e", 0, 0.9431, 0.25]]}}, "values": {"formation_energy_eV_per_atom": -0.677, "energy_above_hull_meV_per_atom": 72, "cohesive_energy_eV_per_atom": 5.95, "band_gap_eV": 0.0, "states_at_fermi_level_per_eV_per_atom": 0.67, "unenhanced_sommerfeld_coefficient_mJ_per_K2_per_mol_of_atoms": 1.58, "density_g_per_cm3": 15.51, "volume_Å3_per_atom": 14.75, "magnetic_order": "ferromagnetic", "kind_of_order_is_decided_in_this_method": true, "net_moment_μB_per_formula_unit": 3.34, "formation_energy_with_spin_orbit_eV_per_atom": -0.659, "band_gap_with_spin_orbit_eV": 0.0, "states_at_fermi_level_with_spin_orbit_per_eV_per_atom": 0.67, "dimensions_of_bonding": 3, "is_polar": false, "nearest_neighbours_Å": {"Fe–Pt": 2.65, "Ti–Pt": 2.66, "Pt–Pt": 2.75}, "neighbours": {"Ti": "9 Pt at 2.66 to 2.88 Å and 3 Fe (2 at 2.76 and 1 at 2.96 Å) [cuboctahedron]", "Fe": "9 Pt at 2.65 to 2.83 Å and 3 Ti (2 at 2.76 and 1 at 2.96 Å) [cuboctahedron]", "Pt1": "3 Fe (2 at 2.66 and 1 at 2.83 Å), 2 Ti at 2.68 Å and 7 Pt at 2.75 to 2.82 Å [cuboctahedron]", "Pt2": "4 Pt (1 at 2.75 and 3 at 2.76 Å), 4 Ti (2 at 2.75 and 2 at 2.77 Å) and 4 Fe (2 at 2.76 and 2 at 2.78 Å) [cuboctahedron]", "Pt3": "2 Fe at 2.65 Å, 3 Ti (2 at 2.66 and 1 at 2.88 Å) and 7 Pt (3 at 2.76, 2 at 2.82 and 2 at 2.83 Å) [cuboctahedron]"}, "lowest_mixture_of_other_formulas": [{"formula": "TiPt3", "space_group": "P-3m1", "share_of_atoms": 0.667, "formation_energy_eV_per_atom": -0.921, "structure_is_from": "the Materials Project"}, {"formula": "Fe5Pt", "space_group": "Cmmm", "share_of_atoms": 0.2, "formation_energy_eV_per_atom": -0.16, "structure_is_from": "Alexandria"}, {"formula": "TiFePt2", "space_group": "I4/mmm", "share_of_atoms": 0.133, "formation_energy_eV_per_atom": -0.775, "structure_is_from": "Alexandria"}], "energy_above_that_mixture_meV_per_atom": 72}, "run_times": {"relaxation_and_ground_state": ["The learned potential PET-OMat, first guess at the structure, which DFT may not use (10 atoms): 8 s on 4 vCPUs (AMD EPYC).", "Our DFT code, r²SCAN single point, 2 runs (10 atoms): 10 s (60 k-points, spin-polarised) and 16 s (240 k-points, light settings) on 4 vCPUs (AMD EPYC).", "Our DFT code, r²SCAN single point, 17 runs (spin-polarised): from 8 s (10 atoms, 240 k-points, light settings) to 60 s (20 atoms, 378 k-points) on 16 vCPUs (AMD EPYC), summing to 6.3 min.", "Our DFT code, r²SCAN relaxation, 2 runs (spin-polarised, 5 steps): 25 s (10 atoms, 280 k-points) and 38 s (20 atoms, 140 k-points) on 16 vCPUs (AMD EPYC).", "Our DFT code, r²SCAN single point with band energies (10 atoms, 756 k-points, bands at 474 k-points, spin-polarised): 85 s on 16 vCPUs (AMD EPYC).", "Our DFT code, r²SCAN single point with density of states (10 atoms, 160 k-points, 1,280-point k-mesh for the density of states, spin-polarised): 12 s on 16 vCPUs (AMD EPYC).", "Our DFT code, r²SCAN+SOC single point with density of states (10 atoms, 160 k-points, 1,280-point k-mesh for the density of states): 64 s on 16 vCPUs (AMD EPYC).", "Together these used 2.7 vCPU-hours."]}}